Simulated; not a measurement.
{"formula": "Nd2CdGe2", "space_group": "P4/mbm", "property": "vacancy", "of": {"defect": "Cd vacancy", "charge": 0}, "method": {"name": "r²SCAN supercell, relaxed in a fixed cell", "program": "our DFT code", "known_error": "In 25 pure metals the vacancy's energy was 0.3 eV from the measured one on average and up to 1.1 eV off; no alloy or metallic compound was checked, and of magnetic compounds only two oxides, whose O vacancies were 0.3 and 0.9 eV too high."}, "notes": ["It is in a supercell of 60 atoms that repeats every 10.6 Å.", "Its cell was run without spin, so no moment was looked for.", "The 4f electrons of Nd are held in the core, so their moments are left out, and their number can't change beside a vacancy.", "In the compound the chemical potential of Cd is at most its element's, and wherever it is lower, the vacancy costs less by as much.", "The remaining notes are on the crystal's structure and ground state.", "Nd is calculated as trivalent, with its 4f electrons held in the core, so their moment and levels are left out. Its PAW file is pslibrary's, regenerated with an added f projector that was set by agreement with VASP."], "caution": "Some of these results are doubtful; see the notes after them.", "values": {"formation_energy_with_its_atom_put_in_its_element_eV": 1.3, "the_same_with_no_atom_moved_eV": 1.34, "element_as": "hcp Cd (space group P6_3/mmc)", "change_of_net_moment_without_4f_moments_muB": null}, "structure": {"cell": {"a": 7.492, "c": 4.344}, "sites": [["Nd", "4g", 0.1799, 0.6799, 0], ["Cd", "2b", 0, 0, 0.5], ["Ge", "4h", 0.3815, 0.8815, 0.5]], "relaxed_in": "r²SCAN", "starting_structure": "a calculated one from the Materials Project"}, "ground_state": {"method": "r²SCAN", "program": "our DFT code", "energy_above_hull_meV_per_atom": 0, "magnetic_order_without_4f_moments": "none"}, "notes_on_the_results": {"notes": ["The energy with no atom moved is rough, since it adds the gain by relaxing as found on the relaxation's coarser k-points.", "Relaxing moves the nearest atoms: 4 Ge by 0.03 Å outwards; 8 Nd by 0.03 Å inwards.", "The final run's finer k-points lowered the vacancy's energy by 0.09 eV, which is included. A learned potential (PET-OMat) gave DFT its first guess, and found no other low minimum by pushing the atoms around this vacancy."]}, "run_times": {"this_property": ["The learned potential PET-OMat, relaxations of a supercell with a vacancy (59 atoms, 1 defect position): 26 s on 16 vCPUs (AMD EPYC).", "Our DFT code, r²SCAN relaxation in a fixed cell, 2 runs (18 k-points, 4 steps): 29 s (60 atoms) and 43 s (59 atoms) on 16 vCPUs (AMD EPYC).", "Our DFT code, r²SCAN single point, 2 runs (10 atoms): 14 s (108 k-points) and 25 s (576 k-points) on 4 vCPUs (AMD EPYC).", "Our DFT code, r²SCAN single point, 2 runs (59 atoms): 30 s (18 k-points) and 89 s (96 k-points) on 16 vCPUs (AMD EPYC).", "Together these used 60 vCPU-minutes.", "Its runs, timed or not, include those on the perfect crystal, but not any shared ones behind its element's energy."]}}